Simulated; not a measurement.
{"formula": "Fe6O7F5", "space_group": "C2", "property": "magnetocrystalline anisotropy and orbital moments", "method": {"name": "r²SCAN with spin–orbit coupling, in the projected form, by second variation, without the spins' canting", "program": "dft", "known_error": "Our tests hardly cover such a crystal, and so don't give its error. r²SCAN has no unique form for spins that can tilt. On 60 random magnets with small cells, in the DFT code but with older PAW data and coarser k-meshes, the spin–orbit part in its multicollinear form, which we trust less, differed from the projected form's by a median of 21%, and had the other sign for 6."}, "notes": ["The anisotropy is for 0 K, and includes the dipolar energy. We haven't tested the orbital moments against measurements.", "The remaining notes are on the crystal's structure and ground state.", "In our tests on oxides, the gap in r²SCAN with a U missed measured ones by 0.5 eV on average, and was about as often too wide as too narrow.", "r²SCAN+U can choose the wrong magnetic order, or give one to a crystal that really has none."], "caution": "Some of these results are doubtful; see the notes after them.", "structure": {"cell": {"a": 9.09, "b": 6.402, "c": 7.495, "beta": 115.72}, "sites": [["Fe", "2a", 0, 0, 0], ["Fe", "2b", 0, 0.0325, 0.5], ["Fe", "4c", 0.1599, 0.5352, 0.6804], ["Fe", "4c", 0.1893, 0.539, 0.1497], ["O", "2a", 0, 0.7109, 0], ["O", "4c", 0.1515, 0.228, 0.6583], ["O", "4c", 0.1524, 0.8397, 0.6598], ["O", "4c", 0.227, 0.0282, 0.0395], ["F", "2a", 0, 0.3232, 0], ["F", "4c", 0.074, 0.5312, 0.3737], ["F", "4c", 0.1082, 0.0323, 0.2992]], "relaxed_in": "r²SCAN+U (U = 2.5 eV on Fe)", "starting_structure": "a calculated one from the Materials Project"}, "values": {"anisotropy_constant_MJ_per_m3": 0.16, "anisotropy_energy_meV_per_magnetic_atom": 0.032, "easy_axis": "[1 0 −0.52]", "hard_axis": "b", "direction_is_clear_of_the_known_error": false, "spin_magnetisation_T": 0.06, "orbital_moments_μB": {"spins along [1 0 −0.52]": {"Fe1": 0.015, "Fe2": 0.004, "Fe3": 0.017, "Fe4": 0.016, "O2": 0.002, "O3": 0.002, "O4": 0.003}, "spins along [0.60 0 1]": {"Fe1": 0.016, "Fe2": 0.014, "Fe3": 0.016, "Fe4": 0.016, "O2": 0.0, "O3": 0.0, "O4": -0.002}}}, "ground_state": {"method": "r²SCAN+U", "program": "dft", "energy_above_hull_meV_per_atom": 48, "magnetic_order": "ferrimagnetic"}, "notes_on_the_results": {"notes": ["In the calculated order, spins are parallel out to 3.19 Å, and opposed in all of the Fe1–Fe4 pairs at 3.35 Å and in all of the Fe3–Fe4 pairs at 3.41 Å. An element's sites are numbered as they come in the structure. The real crystal's pattern can be another.", "These values may be far off, even in sign, since it is an insulator whose Fe has 4 of one spin's d orbitals, and none of the other's, over 80% full.", "Spin–orbit coupling is added to the collinear state by second variation. In r²SCAN the spin moments within atomic spheres are Fe1 3.73, Fe2 −3.08, Fe3 3.78, Fe4 −3.70, O2 −0.10, O3 −0.07, O4 0.10, F1 −0.04, F2 0.11, F3 0.08 μB. This calculation leaves out the U, so its moments and gap differ from the ground state's. Without spin–orbit coupling, and on a rough k-mesh, the gap is about 0.9 eV.", "The easiest direction comes out as [1 0 −0.52]. Spins along [0.60 0 1] cost 0.0322 meV per magnetic atom more, and along b, the hardest, 0.1511. The barrier between the first two is K = 0.158 MJ/m³, to within about 0.003 from the k-points and their smearing. K is less than semilocal functionals usually miss by in an insulator, so which direction is easier isn't settled.", "In meV per magnetic atom, the energy along [0.60 0 1] less that along [1 0 −0.52] is made of +0.110 from spin–orbit coupling in second variation and −0.078 from the dipolar fields between the atoms (without a sample's shape). Half the change in each element's spin–orbit energy is Fe +0.111, O +0.001, F −0.004. That splits what two elements cause together equally between them, and would add up to the first part if second order were exact.", "Orbital moments are means over a site's atoms, projected on orthogonalised (Löwdin) atomic orbitals, in second variation, and positive where parallel to the atom's spin.", "The anisotropy field 2|K|/M would be 6.7 T and the hardness 7.50, but no field, magnetic hardness or energy product is given as a value, since K's sign isn't settled.", "The dipolar part is summed over the spin density of the run without spin–orbit coupling. It leaves out each atom's field on itself, taking an atom to be all the points that lie nearest to it. With touching spheres as the atoms, it would be −0.070 meV per magnetic atom, in place of −0.078.", "In its projected form, r²SCAN sees the spin density only along the direction that is being tested, so a tilt of the spins away from that direction has no exchange field. Symmetry lets the spins cant when they lie along some of these directions. The projected form leaves out the energy of that canting, which can exceed the whole anisotropy, and reverse its sign. Second variation in the multicollinear form, which includes canting but can also give an ion a false anisotropy, above all one of spin ½, would make the whole energy along [0.60 0 1] less that along [1 0 −0.52] +0.0011 meV per magnetic atom, in place of +0.0322, and [1 0 0.53] the easiest direction.", "The finest k-mesh has 600 points, with a smearing of 0.05 eV. The directions are compared by their free energies at that smearing. The PAW data and the cutoff, of 627 eV, are the defaults of the DFT code."]}, "run_times": {"this_property": ["r²SCAN single point (18 atoms, 75 k-points, spin-polarised): 27 s on 4 vCPUs (Intel Xeon).", "NumPy and SciPy, dipolar sum over the spin density: 10 s on 4 vCPUs (Intel Xeon).", "r²SCAN single point with force-theorem magnetic anisotropy, continued from the converged state, 2 runs (18 atoms, 75 k-points, 600-point k-mesh for the non-self-consistent bands, spin-polarised): 4.4 to 6.0 min each on 4 vCPUs (Intel Xeon).", "Together these used 44 vCPU-minutes."]}}